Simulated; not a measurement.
{"formula": "Sb16Se21S3", "space_group": "P-1", "property": "infrared spectrum", "method": {"name": "r²SCAN+rVV10, from the harmonic vibrations at Γ and the Born charges, with the response to a field in r²SCAN", "program": "dft", "known_error": "In our tests of r²SCAN on 200 measured infrared and Raman lines of 41 crystals, half of the frequencies were within 1.6% and nine in ten within 7%, soft ones worst, but no intensity was compared with a measurement."}, "notes": ["By symmetry, the optical modes are 120Ag, seen in Raman spectra alone; and 117Au, seen in infrared spectra alone.", "Only a few kinds of bond are examined in naming a mode's motion, so it may also stretch others.", "The lines are at their harmonic, transverse frequencies. Stability away from Γ wasn't calculated. Intensities are areas, averaged over directions and for a mole of the formula as it's written. A relative one has the largest as 100, and is null where symmetry forbids the line. Only the main shares of the kinetic energy are given.", "The values leave out spin–orbit coupling.", "The remaining notes are on the crystal's structure and ground state.", "Without spin–orbit coupling, a narrow gap in r²SCAN+rVV10 of a compound of Sb, Te, Hg or Tl can be too wide as well as too narrow."], "caution": "Some of these results are doubtful; see the notes after them.", "values": {"infrared_active_lines": 117, "strongest_line_cm-1": 84, "its_intensity_km_per_mol": 4457, "total_intensity_km_per_mol": 21540, "highest_polar_longitudinal_frequency_cm-1": 314, "lines": [{"frequency_cm-1": 19, "symmetry": "Au", "relative_intensity": 0, "raman_active": false, "kinetic_energy": "Sb 60%, Se 37%"}, {"frequency_cm-1": 29, "symmetry": "Au", "relative_intensity": 0, "raman_active": false, "kinetic_energy": "Sb 54%, Se 43%"}, {"frequency_cm-1": 33, "symmetry": "Ag", "relative_intensity": null, "raman_active": true, "kinetic_energy": "Sb 92%"}, {"frequency_cm-1": 33, "symmetry": "Au", "relative_intensity": 0, "raman_active": false, "kinetic_energy": "Sb 89%"}, {"frequency_cm-1": 33, "symmetry": "Ag", "relative_intensity": null, "raman_active": true, "kinetic_energy": "Sb 90%"}, {"frequency_cm-1": 36, "symmetry": "Au", "relative_intensity": 2, "raman_active": false, "kinetic_energy": "Sb 91%"}, {"frequency_cm-1": 37, "symmetry": "Au", "relative_intensity": 17, "raman_active": false, "kinetic_energy": "Sb 59%, Se 38%"}, {"frequency_cm-1": 38, "symmetry": "Ag", "relative_intensity": null, "raman_active": true, "kinetic_energy": "Sb 80%, Se 19%"}, {"frequency_cm-1": 38, "symmetry": "Ag", "relative_intensity": null, "raman_active": true, "kinetic_energy": "Sb 82%, Se 18%"}, {"frequency_cm-1": 38, "symmetry": "Au", "relative_intensity": 1, "raman_active": false, "kinetic_energy": "Sb 79%, Se 20%"}, {"frequency_cm-1": 39, "symmetry": "Au", "relative_intensity": 0, "raman_active": false, "kinetic_energy": "Sb 70%, Se 29%"}, {"frequency_cm-1": 40, "symmetry": "Au", "relative_intensity": 0, "raman_active": false, "kinetic_energy": "Sb 69%, Se 30%"}, {"frequency_cm-1": 40, "symmetry": "Ag", "relative_intensity": null, "raman_active": true, "kinetic_energy": "Sb 66%, Se 30%"}, {"frequency_cm-1": 40, "symmetry": "Ag", "relative_intensity": null, "raman_active": true, "kinetic_energy": "Sb 64%, Se 33%"}, {"frequency_cm-1": 41, "symmetry": "Ag", "relative_intensity": null, "raman_active": true, "kinetic_energy": "Sb 73%, Se 26%"}, {"frequency_cm-1": 41, "symmetry": "Au", "relative_intensity": 0, "raman_active": false, "kinetic_energy": "Sb 78%, Se 21%"}, {"frequency_cm-1": 42, "symmetry": "Ag", "relative_intensity": null, "raman_active": true, "kinetic_energy": "Sb 84%, Se 15%"}, {"frequency_cm-1": 44, "symmetry": "Ag", "relative_intensity": null, "raman_active": true, "kinetic_energy": "Sb 76%, Se 22%"}, {"frequency_cm-1": 44, "symmetry": "Ag", "relative_intensity": null, "raman_active": true, "kinetic_energy": "Sb 57%, Se 39%"}, {"frequency_cm-1": 44, "symmetry": "Au", "relative_intensity": 4, "raman_active": false, "kinetic_energy": "Sb 52%, Se 47%"}, {"frequency_cm-1": 44, "symmetry": "Ag", "relative_intensity": null, "raman_active": true, "kinetic_energy": "Sb 71%, Se 27%"}, {"frequency_cm-1": 45, "symmetry": "Ag", "relative_intensity": null, "raman_active": true, "kinetic_energy": "Sb 61%, Se 35%"}, {"frequency_cm-1": 45, "symmetry": "Au", "relative_intensity": 0, "raman_active": false, "kinetic_energy": "Sb 50%, Se 47%"}, {"frequency_cm-1": 47, "symmetry": "Au", "relative_intensity": 7, "raman_active": false, "kinetic_energy": "Sb 76%, Se 24%"}, {"frequency_cm-1": 48, "symmetry": "Au", "relative_intensity": 16, "raman_active": false, "kinetic_energy": "Sb 69%, Se 30%"}, {"frequency_cm-1": 48, "symmetry": "Ag", "relative_intensity": null, "raman_active": true, "kinetic_energy": "Sb 67%, Se 32%"}, {"frequency_cm-1": 49, "symmetry": "Ag", "relative_intensity": null, "raman_active": true, "kinetic_energy": "Sb 67%, Se 33%"}, {"frequency_cm-1": 49, "symmetry": "Au", "relative_intensity": 0, "raman_active": false, "kinetic_energy": "Sb 68%, Se 31%"}, {"frequency_cm-1": 49, "symmetry": "Au", "relative_intensity": 2, "raman_active": false, "kinetic_energy": "Sb 67%, Se 32%"}, {"frequency_cm-1": 50, "symmetry": "Au", "relative_intensity": 0, "raman_active": false, "kinetic_energy": "Sb 69%, Se 30%"}, {"frequency_cm-1": 51, "symmetry": "Ag", "relative_intensity": null, "raman_active": true, "kinetic_energy": "Sb 71%, Se 27%"}, {"frequency_cm-1": 52, "symmetry": "Au", "relative_intensity": 0, "raman_active": false, "kinetic_energy": "Sb 64%, Se 34%"}, {"frequency_cm-1": 53, "symmetry": "Au", "relative_intensity": 0, "raman_active": false, "kinetic_energy": "Sb 50%, Se 49%"}, {"frequency_cm-1": 53, "symmetry": "Au", "relative_intensity": 3, "raman_active": false, "kinetic_energy": "Sb 63%, Se 35%"}, {"frequency_cm-1": 53, "symmetry": "Ag", "relative_intensity": null, "raman_active": true, "kinetic_energy": "Sb 73%, Se 25%"}, {"frequency_cm-1": 54, "symmetry": "Ag", "relative_intensity": null, "raman_active": true, "kinetic_energy": "Sb 72%, Se 28%"}, {"frequency_cm-1": 54, "symmetry": "Ag", "relative_intensity": null, "raman_active": true, "kinetic_energy": "Sb 72%, Se 27%"}, {"frequency_cm-1": 55, "symmetry": "Ag", "relative_intensity": null, "raman_active": true, "kinetic_energy": "Sb 70%, Se 27%"}, {"frequency_cm-1": 55, "symmetry": "Au", "relative_intensity": 0, "raman_active": false, "kinetic_energy": "Sb 51%, Se 47%"}, {"frequency_cm-1": 56, "symmetry": "Au", "relative_intensity": 0, "raman_active": false, "kinetic_energy": "Sb 55%, Se 44%"}, {"frequency_cm-1": 56, "symmetry": "Ag", "relative_intensity": null, "raman_active": true, "kinetic_energy": "Sb 57%, Se 42%"}, {"frequency_cm-1": 57, "symmetry": "Ag", "relative_intensity": null, "raman_active": true, "kinetic_energy": "Sb 57%, Se 42%"}, {"frequency_cm-1": 58, "symmetry": "Au", "relative_intensity": 0, "raman_active": false, "kinetic_energy": "Sb 67%, Se 32%"}, {"frequency_cm-1": 59, "symmetry": "Ag", "relative_intensity": null, "raman_active": true, "kinetic_energy": "Sb 73%, Se 25%"}, {"frequency_cm-1": 60, "symmetry": "Au", "relative_intensity": 0, "raman_active": false, "kinetic_energy": "Sb 66%, Se 29%"}, {"frequency_cm-1": 61, "symmetry": "Au", "relative_intensity": 0, "raman_active": false, "kinetic_energy": "Sb 67%, Se 32%"}, {"frequency_cm-1": 61, "symmetry": "Au", "relative_intensity": 2, "raman_active": false, "kinetic_energy": "Sb 65%, Se 33%"}, {"frequency_cm-1": 61, "symmetry": "Ag", "relative_intensity": null, "raman_active": true, "kinetic_energy": "Sb 65%, Se 33%"}, {"frequency_cm-1": 62, "symmetry": "Ag", "relative_intensity": null, "raman_active": true, "kinetic_energy": "Sb 63%, Se 36%"}, {"frequency_cm-1": 62, "symmetry": "Au", "relative_intensity": 3, "raman_active": false, "kinetic_energy": "Sb 65%, Se 32%"}, {"frequency_cm-1": 62, "symmetry": "Ag", "relative_intensity": null, "raman_active": true, "kinetic_energy": "Sb 68%, Se 31%"}, {"frequency_cm-1": 63, "symmetry": "Au", "relative_intensity": 0, "raman_active": false, "kinetic_energy": "Sb 66%, Se 34%"}, {"frequency_cm-1": 63, "symmetry": "Ag", "relative_intensity": null, "raman_active": true, "kinetic_energy": "Sb 67%, Se 32%"}, {"frequency_cm-1": 64, "symmetry": "Ag", "relative_intensity": null, "raman_active": true, "kinetic_energy": "Sb 71%, Se 28%"}, {"frequency_cm-1": 64, "symmetry": "Au", "relative_intensity": 0, "raman_active": false, "kinetic_energy": "Sb 70%, Se 30%"}, {"frequency_cm-1": 65, "symmetry": "Au", "relative_intensity": 44, "raman_active": false, "kinetic_energy": "Sb 58%, Se 42%"}, {"frequency_cm-1": 67, "symmetry": "Au", "relative_intensity": 14, "raman_active": false, "kinetic_energy": "Se 50%, Sb 49%"}, {"frequency_cm-1": 67, "symmetry": "Ag", "relative_intensity": null, "raman_active": true, "kinetic_energy": "Se 53%, Sb 45%"}, {"frequency_cm-1": 67, "symmetry": "Ag", "relative_intensity": null, "raman_active": true, "kinetic_energy": "Sb 60%, Se 37%"}, {"frequency_cm-1": 68, "symmetry": "Au", "relative_intensity": 0, "raman_active": false, "kinetic_energy": "Se 54%, Sb 44%"}, {"frequency_cm-1": 68, "symmetry": "Ag", "relative_intensity": null, "raman_active": true, "kinetic_energy": "Se 50%, Sb 47%"}, {"frequency_cm-1": 68, "symmetry": "Au", "relative_intensity": 18, "raman_active": false, "kinetic_energy": "Sb 52%, Se 44%"}, {"frequency_cm-1": 70, "symmetry": "Ag", "relative_intensity": null, "raman_active": true, "kinetic_energy": "Sb 67%, Se 32%"}, {"frequency_cm-1": 70, "symmetry": "Au", "relative_intensity": 3, "raman_active": false, "kinetic_energy": "Sb 65%, Se 33%"}, {"frequency_cm-1": 73, "symmetry": "Ag", "relative_intensity": null, "raman_active": true, "kinetic_energy": "Sb 56%, Se 43%"}, {"frequency_cm-1": 75, "symmetry": "Ag", "relative_intensity": null, "raman_active": true, "kinetic_energy": "Se 64%, Sb 32%"}, {"frequency_cm-1": 76, "symmetry": "Au", "relative_intensity": 0, "raman_active": false, "kinetic_energy": "Se 68%, Sb 27%"}, {"frequency_cm-1": 77, "symmetry": "Ag", "relative_intensity": null, "raman_active": true, "kinetic_energy": "Se 56%, Sb 42%"}, {"frequency_cm-1": 78, "symmetry": "Ag", "relative_intensity": null, "raman_active": true, "kinetic_energy": "Se 59%, Sb 40%"}, {"frequency_cm-1": 78, "symmetry": "Au", "relative_intensity": 0, "raman_active": false, "kinetic_energy": "Se 64%, Sb 34%"}, {"frequency_cm-1": 79, "symmetry": "Au", "relative_intensity": 2, "raman_active": false, "kinetic_energy": "Sb 58%, Se 41%"}, {"frequency_cm-1": 79, "symmetry": "Au", "relative_intensity": 0, "raman_active": false, "kinetic_energy": "Se 51%, Sb 48%"}, {"frequency_cm-1": 79, "symmetry": "Ag", "relative_intensity": null, "raman_active": true, "kinetic_energy": "Se 56%, Sb 42%"}, {"frequency_cm-1": 80, "symmetry": "Ag", "relative_intensity": null, "raman_active": true, "kinetic_energy": "Sb 61%, Se 37%"}, {"frequency_cm-1": 80, "symmetry": "Au", "relative_intensity": 5, "raman_active": false, "kinetic_energy": "Sb 56%, Se 44%"}, {"frequency_cm-1": 80, "symmetry": "Au", "relative_intensity": 5, "raman_active": false, "kinetic_energy": "Sb 62%, Se 37%"}, {"frequency_cm-1": 81, "symmetry": "Ag", "relative_intensity": null, "raman_active": true, "kinetic_energy": "Sb 54%, Se 44%"}, {"frequency_cm-1": 84, "symmetry": "Ag", "relative_intensity": null, "raman_active": true, "kinetic_energy": "Sb 64%, Se 36%"}, {"frequency_cm-1": 84, "symmetry": "Au", "relative_intensity": 100, "raman_active": false, "kinetic_energy": "Se 60%, Sb 38%", "motion": "stretches Sb–Se"}, {"frequency_cm-1": 84, "symmetry": "Ag", "relative_intensity": null, "raman_active": true, "kinetic_energy": "Sb 62%, Se 37%"}, {"frequency_cm-1": 86, "symmetry": "Au", "relative_intensity": 10, "raman_active": false, "kinetic_energy": "Sb 50%, Se 49%"}, {"frequency_cm-1": 86, "symmetry": "Ag", "relative_intensity": null, "raman_active": true, "kinetic_energy": "Se 57%, Sb 43%"}, {"frequency_cm-1": 86, "symmetry": "Au", "relative_intensity": 1, "raman_active": false, "kinetic_energy": "Sb 56%, Se 44%"}, {"frequency_cm-1": 87, "symmetry": "Au", "relative_intensity": 2, "raman_active": false, "kinetic_energy": "Se 54%, Sb 45%"}, {"frequency_cm-1": 87, "symmetry": "Ag", "relative_intensity": null, "raman_active": true, "kinetic_energy": "Se 57%, Sb 43%"}, {"frequency_cm-1": 88, "symmetry": "Au", "relative_intensity": 2, "raman_active": false, "kinetic_energy": "Se 64%, Sb 35%"}, {"frequency_cm-1": 88, "symmetry": "Ag", "relative_intensity": null, "raman_active": true, "kinetic_energy": "Se 65%, Sb 34%"}, {"frequency_cm-1": 88, "symmetry": "Au", "relative_intensity": 3, "raman_active": false, "kinetic_energy": "Se 70%, Sb 29%"}, {"frequency_cm-1": 89, "symmetry": "Ag", "relative_intensity": null, "raman_active": true, "kinetic_energy": "Se 70%, Sb 29%"}, {"frequency_cm-1": 90, "symmetry": "Ag", "relative_intensity": null, "raman_active": true, "kinetic_energy": "Se 49%, Sb 48%"}, {"frequency_cm-1": 90, "symmetry": "Au", "relative_intensity": 29, "raman_active": false, "kinetic_energy": "Se 60%, Sb 39%"}, {"frequency_cm-1": 92, "symmetry": "Au", "relative_intensity": 4, "raman_active": false, "kinetic_energy": "Se 60%, Sb 39%"}, {"frequency_cm-1": 92, "symmetry": "Au", "relative_intensity": 5, "raman_active": false, "kinetic_energy": "Se 64%, Sb 32%"}, {"frequency_cm-1": 92, "symmetry": "Au", "relative_intensity": 0, "raman_active": false, "kinetic_energy": "Se 62%, Sb 37%"}, {"frequency_cm-1": 93, "symmetry": "Ag", "relative_intensity": null, "raman_active": true, "kinetic_energy": "Sb 52%, Se 47%"}, {"frequency_cm-1": 94, "symmetry": "Ag", "relative_intensity": null, "raman_active": true, "kinetic_energy": "Sb 52%, Se 46%"}, {"frequency_cm-1": 96, "symmetry": "Ag", "relative_intensity": null, "raman_active": true, "kinetic_energy": "Sb 49%, Se 49%"}, {"frequency_cm-1": 98, "symmetry": "Au", "relative_intensity": 0, "raman_active": false, "kinetic_energy": "Sb 54%, Se 44%"}, {"frequency_cm-1": 98, "symmetry": "Ag", "relative_intensity": null, "raman_active": true, "kinetic_energy": "Se 65%, Sb 34%"}, {"frequency_cm-1": 98, "symmetry": "Au", "relative_intensity": 0, "raman_active": false, "kinetic_energy": "Sb 54%, Se 44%"}, {"frequency_cm-1": 100, "symmetry": "Ag", "relative_intensity": null, "raman_active": true, "kinetic_energy": "Sb 50%, Se 49%"}, {"frequency_cm-1": 100, "symmetry": "Ag", "relative_intensity": null, "raman_active": true, "kinetic_energy": "Se 53%, Sb 45%"}, {"frequency_cm-1": 101, "symmetry": "Au", "relative_intensity": 0, "raman_active": false, "kinetic_energy": "Sb 59%, Se 36%"}, {"frequency_cm-1": 101, "symmetry": "Ag", "relative_intensity": null, "raman_active": true, "kinetic_energy": "Sb 51%, Se 48%"}, {"frequency_cm-1": 102, "symmetry": "Au", "relative_intensity": 0, "raman_active": false, "kinetic_energy": "Sb 55%, Se 43%"}, {"frequency_cm-1": 103, "symmetry": "Ag", "relative_intensity": null, "raman_active": true, "kinetic_energy": "Se 70%, Sb 28%"}, {"frequency_cm-1": 104, "symmetry": "Au", "relative_intensity": 0, "raman_active": false, "kinetic_energy": "Sb 48%, Se 48%"}, {"frequency_cm-1": 104, "symmetry": "Ag", "relative_intensity": null, "raman_active": true, "kinetic_energy": "Se 56%, Sb 41%"}, {"frequency_cm-1": 105, "symmetry": "Ag", "relative_intensity": null, "raman_active": true, "kinetic_energy": "Se 51%, Sb 46%"}, {"frequency_cm-1": 105, "symmetry": "Au", "relative_intensity": 0, "raman_active": false, "kinetic_energy": "Se 59%, Sb 39%"}, {"frequency_cm-1": 107, "symmetry": "Ag", "relative_intensity": null, "raman_active": true, "kinetic_energy": "Se 50%, Sb 47%"}, {"frequency_cm-1": 109, "symmetry": "Au", "relative_intensity": 0, "raman_active": false, "kinetic_energy": "Se 63%, Sb 36%"}, {"frequency_cm-1": 109, "symmetry": "Au", "relative_intensity": 0, "raman_active": false, "kinetic_energy": "Se 61%, Sb 37%"}, {"frequency_cm-1": 111, "symmetry": "Ag", "relative_intensity": null, "raman_active": true, "kinetic_energy": "Se 52%, Sb 45%"}, {"frequency_cm-1": 112, "symmetry": "Ag", "relative_intensity": null, "raman_active": true, "kinetic_energy": "Se 60%, Sb 38%"}, {"frequency_cm-1": 113, "symmetry": "Au", "relative_intensity": 0, "raman_active": false, "kinetic_energy": "Se 72%, Sb 28%", "motion": "stretches Sb–Se"}, {"frequency_cm-1": 113, "symmetry": "Ag", "relative_intensity": null, "raman_active": true, "kinetic_energy": "Se 91%", "motion": "stretches Sb–Se"}, {"frequency_cm-1": 115, "symmetry": "Ag", "relative_intensity": null, "raman_active": true, "kinetic_energy": "Se 89%", "motion": "stretches Sb–Se"}, {"frequency_cm-1": 116, "symmetry": "Ag", "relative_intensity": null, "raman_active": true, "kinetic_energy": "Se 78%, Sb 20%"}, {"frequency_cm-1": 117, "symmetry": "Au", "relative_intensity": 0, "raman_active": false, "kinetic_energy": "Se 86%", "motion": "stretches Sb–Se"}, {"frequency_cm-1": 117, "symmetry": "Ag", "relative_intensity": null, "raman_active": true, "kinetic_energy": "Se 86%", "motion": "stretches Sb–Se"}, {"frequency_cm-1": 118, "symmetry": "Ag", "relative_intensity": null, "raman_active": true, "kinetic_energy": "Se 92%"}, {"frequency_cm-1": 119, "symmetry": "Ag", "relative_intensity": null, "raman_active": true, "kinetic_energy": "Se 89%"}, {"frequency_cm-1": 119, "symmetry": "Au", "relative_intensity": 0, "raman_active": false, "kinetic_energy": "Se 88%", "motion": "stretches Sb–Se"}, {"frequency_cm-1": 120, "symmetry": "Au", "relative_intensity": 0, "raman_active": false, "kinetic_energy": "Se 83%, Sb 17%", "motion": "stretches Sb–Se"}, {"frequency_cm-1": 121, "symmetry": "Ag", "relative_intensity": null, "raman_active": true, "kinetic_energy": "Se 89%"}, {"frequency_cm-1": 121, "symmetry": "Ag", "relative_intensity": null, "raman_active": true, "kinetic_energy": "Se 84%, Sb 16%", "motion": "stretches Sb–Se"}, {"frequency_cm-1": 123, "symmetry": "Ag", "relative_intensity": null, "raman_active": true, "kinetic_energy": "Se 77%, Sb 21%"}, {"frequency_cm-1": 123, "symmetry": "Au", "relative_intensity": 0, "raman_active": false, "kinetic_energy": "Se 72%, Sb 26%"}, {"frequency_cm-1": 126, "symmetry": "Au", "relative_intensity": 0, "raman_active": false, "kinetic_energy": "Se 93%"}, {"frequency_cm-1": 126, "symmetry": "Ag", "relative_intensity": null, "raman_active": true, "kinetic_energy": "Se 83%", "motion": "stretches Sb–Se"}, {"frequency_cm-1": 126, "symmetry": "Au", "relative_intensity": 2, "raman_active": false, "kinetic_energy": "Se 92%", "motion": "stretches Sb–Se"}, {"frequency_cm-1": 127, "symmetry": "Ag", "relative_intensity": null, "raman_active": true, "kinetic_energy": "Se 80%, Sb 17%"}, {"frequency_cm-1": 128, "symmetry": "Au", "relative_intensity": 0, "raman_active": false, "kinetic_energy": "Se 90%"}, {"frequency_cm-1": 128, "symmetry": "Ag", "relative_intensity": null, "raman_active": true, "kinetic_energy": "Se 90%", "motion": "stretches Sb–Se"}, {"frequency_cm-1": 129, "symmetry": "Au", "relative_intensity": 3, "raman_active": false, "kinetic_energy": "Se 93%", "motion": "stretches Sb–Se"}, {"frequency_cm-1": 130, "symmetry": "Ag", "relative_intensity": null, "raman_active": true, "kinetic_energy": "Se 87%", "motion": "stretches Sb–Se"}, {"frequency_cm-1": 131, "symmetry": "Ag", "relative_intensity": null, "raman_active": true, "kinetic_energy": "Se 73%, Sb 22%", "motion": "stretches Sb–Se"}, {"frequency_cm-1": 131, "symmetry": "Au", "relative_intensity": 3, "raman_active": false, "kinetic_energy": "Se 58%, Sb 35%", "motion": "stretches Sb–Se"}, {"frequency_cm-1": 135, "symmetry": "Au", "relative_intensity": 1, "raman_active": false, "kinetic_energy": "Se 91%", "motion": "stretches Sb–Se"}, {"frequency_cm-1": 138, "symmetry": "Au", "relative_intensity": 3, "raman_active": false, "kinetic_energy": "Se 88%", "motion": "stretches Sb–Se"}, {"frequency_cm-1": 139, "symmetry": "Ag", "relative_intensity": null, "raman_active": true, "kinetic_energy": "Se 88%", "motion": "stretches Sb–Se"}, {"frequency_cm-1": 139, "symmetry": "Au", "relative_intensity": 3, "raman_active": false, "kinetic_energy": "Se 91%", "motion": "stretches Sb–Se"}, {"frequency_cm-1": 144, "symmetry": "Ag", "relative_intensity": null, "raman_active": true, "kinetic_energy": "Se 88%", "motion": "stretches Sb–Se"}, {"frequency_cm-1": 144, "symmetry": "Au", "relative_intensity": 2, "raman_active": false, "kinetic_energy": "Se 80%, Sb 15%", "motion": "stretches Sb–Se"}, {"frequency_cm-1": 145, "symmetry": "Ag", "relative_intensity": null, "raman_active": true, "kinetic_energy": "Se 85%", "motion": "stretches Sb–Se"}, {"frequency_cm-1": 145, "symmetry": "Au", "relative_intensity": 5, "raman_active": false, "kinetic_energy": "Se 75%, Sb 20%", "motion": "stretches Sb–Se"}, {"frequency_cm-1": 147, "symmetry": "Ag", "relative_intensity": null, "raman_active": true, "kinetic_energy": "Se 78%, Sb 18%", "motion": "stretches Sb–Se"}, {"frequency_cm-1": 147, "symmetry": "Au", "relative_intensity": 1, "raman_active": false, "kinetic_energy": "Se 79%, Sb 19%", "motion": "stretches Sb–Se"}, {"frequency_cm-1": 149, "symmetry": "Au", "relative_intensity": 4, "raman_active": false, "kinetic_energy": "Se 83%, Sb 16%", "motion": "stretches Sb–Se"}, {"frequency_cm-1": 150, "symmetry": "Ag", "relative_intensity": null, "raman_active": true, "kinetic_energy": "Se 77%, Sb 21%", "motion": "stretches Sb–Se"}, {"frequency_cm-1": 150, "symmetry": "Au", "relative_intensity": 7, "raman_active": false, "kinetic_energy": "Se 78%, Sb 20%", "motion": "stretches Sb–Se"}, {"frequency_cm-1": 150, "symmetry": "Au", "relative_intensity": 5, "raman_active": false, "kinetic_energy": "Se 76%, Sb 23%", "motion": "stretches Sb–Se"}, {"frequency_cm-1": 151, "symmetry": "Ag", "relative_intensity": null, "raman_active": true, "kinetic_energy": "Se 80%, Sb 16%", "motion": "stretches Sb–Se"}, {"frequency_cm-1": 152, "symmetry": "Au", "relative_intensity": 8, "raman_active": false, "kinetic_energy": "Se 75%, Sb 23%", "motion": "stretches Sb–Se"}, {"frequency_cm-1": 153, "symmetry": "Ag", "relative_intensity": null, "raman_active": true, "kinetic_energy": "Se 78%, Sb 18%", "motion": "stretches Sb–Se"}, {"frequency_cm-1": 153, "symmetry": "Au", "relative_intensity": 4, "raman_active": false, "kinetic_energy": "Se 77%, Sb 21%", "motion": "stretches Sb–Se"}, {"frequency_cm-1": 154, "symmetry": "Ag", "relative_intensity": null, "raman_active": true, "kinetic_energy": "Se 74%, Sb 25%", "motion": "stretches Sb–Se"}, {"frequency_cm-1": 154, "symmetry": "Au", "relative_intensity": 1, "raman_active": false, "kinetic_energy": "Se 81%, Sb 18%", "motion": "stretches Sb–Se"}, {"frequency_cm-1": 154, "symmetry": "Ag", "relative_intensity": null, "raman_active": true, "kinetic_energy": "Se 74%, Sb 22%", "motion": "stretches Sb–Se"}, {"frequency_cm-1": 155, "symmetry": "Ag", "relative_intensity": null, "raman_active": true, "kinetic_energy": "Se 76%, Sb 23%", "motion": "stretches Sb–Se"}, {"frequency_cm-1": 158, "symmetry": "Ag", "relative_intensity": null, "raman_active": true, "kinetic_energy": "Se 62%, S 19%, Sb 18%", "motion": "stretches Sb–Se"}, {"frequency_cm-1": 159, "symmetry": "Ag", "relative_intensity": null, "raman_active": true, "kinetic_energy": "Se 59%, Sb 22%, S 20%", "motion": "stretches Sb–Se"}, {"frequency_cm-1": 160, "symmetry": "Au", "relative_intensity": 0, "raman_active": false, "kinetic_energy": "Se 71%, Sb 22%", "motion": "stretches Sb–Se"}, {"frequency_cm-1": 161, "symmetry": "Ag", "relative_intensity": null, "raman_active": true, "kinetic_energy": "Se 74%, Sb 24%", "motion": "stretches Sb–Se"}, {"frequency_cm-1": 161, "symmetry": "Au", "relative_intensity": 11, "raman_active": false, "kinetic_energy": "Se 77%, Sb 19%", "motion": "stretches Sb–Se"}, {"frequency_cm-1": 162, "symmetry": "Au", "relative_intensity": 3, "raman_active": false, "kinetic_energy": "Se 65%, Sb 24%", "motion": "stretches Sb–Se"}, {"frequency_cm-1": 163, "symmetry": "Au", "relative_intensity": 30, "raman_active": false, "kinetic_energy": "Se 79%, Sb 18%", "motion": "stretches Sb–Se"}, {"frequency_cm-1": 163, "symmetry": "Ag", "relative_intensity": null, "raman_active": true, "kinetic_energy": "Se 70%, Sb 25%", "motion": "stretches Sb–Se"}, {"frequency_cm-1": 164, "symmetry": "Au", "relative_intensity": 0, "raman_active": false, "kinetic_energy": "Se 66%, Sb 25%", "motion": "stretches Sb–Se"}, {"frequency_cm-1": 165, "symmetry": "Ag", "relative_intensity": null, "raman_active": true, "kinetic_energy": "Se 67%, Sb 25%", "motion": "stretches Sb–Se"}, {"frequency_cm-1": 165, "symmetry": "Au", "relative_intensity": 3, "raman_active": false, "kinetic_energy": "Se 65%, Sb 24%", "motion": "stretches Sb–Se"}, {"frequency_cm-1": 166, "symmetry": "Ag", "relative_intensity": null, "raman_active": true, "kinetic_energy": "Se 59%, Sb 25%, S 16%", "motion": "stretches Sb–Se"}, {"frequency_cm-1": 167, "symmetry": "Ag", "relative_intensity": null, "raman_active": true, "kinetic_energy": "Se 66%, Sb 27%", "motion": "stretches Sb–Se"}, {"frequency_cm-1": 168, "symmetry": "Au", "relative_intensity": 5, "raman_active": false, "kinetic_energy": "Se 65%, Sb 24%", "motion": "stretches Sb–Se"}, {"frequency_cm-1": 169, "symmetry": "Au", "relative_intensity": 2, "raman_active": false, "kinetic_energy": "Se 56%, Sb 28%, S 16%", "motion": "stretches Sb–Se"}, {"frequency_cm-1": 171, "symmetry": "Au", "relative_intensity": 0, "raman_active": false, "kinetic_energy": "Se 50%, Sb 29%, S 21%", "motion": "stretches Sb–Se"}, {"frequency_cm-1": 171, "symmetry": "Au", "relative_intensity": 2, "raman_active": false, "kinetic_energy": "Se 56%, Sb 30%", "motion": "stretches Sb–Se"}, {"frequency_cm-1": 172, "symmetry": "Ag", "relative_intensity": null, "raman_active": true, "kinetic_energy": "Se 64%, Sb 31%", "motion": "stretches Sb–Se"}, {"frequency_cm-1": 172, "symmetry": "Au", "relative_intensity": 0, "raman_active": false, "kinetic_energy": "Se 56%, Sb 27%, S 17%", "motion": "stretches Sb–Se"}, {"frequency_cm-1": 172, "symmetry": "Ag", "relative_intensity": null, "raman_active": true, "kinetic_energy": "Se 68%, Sb 30%", "motion": "stretches Sb–Se"}, {"frequency_cm-1": 174, "symmetry": "Ag", "relative_intensity": null, "raman_active": true, "kinetic_energy": "Se 64%, Sb 31%", "motion": "stretches Sb–Se"}, {"frequency_cm-1": 174, "symmetry": "Ag", "relative_intensity": null, "raman_active": true, "kinetic_energy": "Se 64%, Sb 30%", "motion": "stretches Sb–Se"}, {"frequency_cm-1": 176, "symmetry": "Au", "relative_intensity": 2, "raman_active": false, "kinetic_energy": "Se 60%, Sb 30%", "motion": "stretches Sb–Se"}, {"frequency_cm-1": 176, "symmetry": "Ag", "relative_intensity": null, "raman_active": true, "kinetic_energy": "Se 56%, Sb 37%", "motion": "stretches Sb–Se"}, {"frequency_cm-1": 178, "symmetry": "Au", "relative_intensity": 2, "raman_active": false, "kinetic_energy": "Se 42%, S 29%, Sb 29%", "motion": "stretches Sb–Se"}, {"frequency_cm-1": 179, "symmetry": "Au", "relative_intensity": 0, "raman_active": false, "kinetic_energy": "Se 48%, Sb 33%, S 19%", "motion": "stretches Sb–Se"}, {"frequency_cm-1": 180, "symmetry": "Ag", "relative_intensity": null, "raman_active": true, "kinetic_energy": "Se 51%, Sb 31%, S 18%", "motion": "stretches Sb–Se"}, {"frequency_cm-1": 182, "symmetry": "Ag", "relative_intensity": null, "raman_active": true, "kinetic_energy": "Se 53%, Sb 36%", "motion": "stretches Sb–Se"}, {"frequency_cm-1": 182, "symmetry": "Au", "relative_intensity": 2, "raman_active": false, "kinetic_energy": "Se 59%, Sb 34%", "motion": "stretches Sb–Se"}, {"frequency_cm-1": 184, "symmetry": "Ag", "relative_intensity": null, "raman_active": true, "kinetic_energy": "Se 57%, Sb 32%", "motion": "stretches Sb–Se"}, {"frequency_cm-1": 185, "symmetry": "Au", "relative_intensity": 1, "raman_active": false, "kinetic_energy": "Se 55%, Sb 36%", "motion": "stretches Sb–Se"}, {"frequency_cm-1": 186, "symmetry": "Ag", "relative_intensity": null, "raman_active": true, "kinetic_energy": "Se 61%, Sb 36%", "motion": "stretches Sb–Se"}, {"frequency_cm-1": 187, "symmetry": "Au", "relative_intensity": 0, "raman_active": false, "kinetic_energy": "Se 58%, Sb 36%", "motion": "stretches Sb–Se"}, {"frequency_cm-1": 187, "symmetry": "Au", "relative_intensity": 0, "raman_active": false, "kinetic_energy": "Se 60%, Sb 34%", "motion": "stretches Sb–Se"}, {"frequency_cm-1": 188, "symmetry": "Ag", "relative_intensity": null, "raman_active": true, "kinetic_energy": "Se 49%, Sb 31%, S 20%", "motion": "stretches Sb–Se"}, {"frequency_cm-1": 188, "symmetry": "Ag", "relative_intensity": null, "raman_active": true, "kinetic_energy": "S 45%, Se 34%, Sb 22%"}, {"frequency_cm-1": 190, "symmetry": "Ag", "relative_intensity": null, "raman_active": true, "kinetic_energy": "Se 69%, Sb 27%", "motion": "stretches Sb–Se"}, {"frequency_cm-1": 192, "symmetry": "Au", "relative_intensity": 2, "raman_active": false, "kinetic_energy": "Se 58%, Sb 33%", "motion": "stretches Sb–Se"}, {"frequency_cm-1": 194, "symmetry": "Au", "relative_intensity": 5, "raman_active": false, "kinetic_energy": "Se 37%, S 33%, Sb 30%", "motion": "stretches Sb–Se"}, {"frequency_cm-1": 195, "symmetry": "Au", "relative_intensity": 3, "raman_active": false, "kinetic_energy": "S 38%, Se 37%, Sb 25%", "motion": "stretches Sb–Se"}, {"frequency_cm-1": 196, "symmetry": "Ag", "relative_intensity": null, "raman_active": true, "kinetic_energy": "Se 53%, Sb 26%, S 22%", "motion": "stretches Sb–Se"}, {"frequency_cm-1": 196, "symmetry": "Ag", "relative_intensity": null, "raman_active": true, "kinetic_energy": "Se 58%, Sb 30%", "motion": "stretches Sb–Se"}, {"frequency_cm-1": 196, "symmetry": "Au", "relative_intensity": 1, "raman_active": false, "kinetic_energy": "Se 50%, Sb 33%, S 17%", "motion": "stretches Sb–Se"}, {"frequency_cm-1": 198, "symmetry": "Ag", "relative_intensity": null, "raman_active": true, "kinetic_energy": "Se 52%, Sb 27%, S 21%", "motion": "stretches Sb–Se"}, {"frequency_cm-1": 199, "symmetry": "Au", "relative_intensity": 4, "raman_active": false, "kinetic_energy": "Se 48%, Sb 30%, S 22%", "motion": "stretches Sb–Se"}, {"frequency_cm-1": 200, "symmetry": "Au", "relative_intensity": 2, "raman_active": false, "kinetic_energy": "Se 50%, Sb 27%, S 23%", "motion": "stretches Sb–Se"}, {"frequency_cm-1": 201, "symmetry": "Ag", "relative_intensity": null, "raman_active": true, "kinetic_energy": "Se 55%, Sb 28%, S 17%", "motion": "stretches Sb–Se"}, {"frequency_cm-1": 202, "symmetry": "Au", "relative_intensity": 0, "raman_active": false, "kinetic_energy": "Se 60%, Sb 33%", "motion": "stretches Sb–Se"}, {"frequency_cm-1": 203, "symmetry": "Ag", "relative_intensity": null, "raman_active": true, "kinetic_energy": "Se 57%, Sb 27%, S 16%", "motion": "stretches Sb–Se"}, {"frequency_cm-1": 203, "symmetry": "Au", "relative_intensity": 0, "raman_active": false, "kinetic_energy": "Se 61%, Sb 35%", "motion": "stretches Sb–Se"}, {"frequency_cm-1": 203, "symmetry": "Ag", "relative_intensity": null, "raman_active": true, "kinetic_energy": "Se 54%, Sb 28%, S 18%", "motion": "stretches Sb–Se"}, {"frequency_cm-1": 206, "symmetry": "Ag", "relative_intensity": null, "raman_active": true, "kinetic_energy": "Se 57%, Sb 35%", "motion": "stretches Sb–Se"}, {"frequency_cm-1": 206, "symmetry": "Ag", "relative_intensity": null, "raman_active": true, "kinetic_energy": "Se 52%, Sb 30%, S 19%", "motion": "stretches Sb–Se"}, {"frequency_cm-1": 208, "symmetry": "Au", "relative_intensity": 1, "raman_active": false, "kinetic_energy": "Se 53%, Sb 33%", "motion": "stretches Sb–Se"}, {"frequency_cm-1": 209, "symmetry": "Ag", "relative_intensity": null, "raman_active": true, "kinetic_energy": "Se 57%, Sb 37%", "motion": "stretches Sb–Se"}, {"frequency_cm-1": 211, "symmetry": "Au", "relative_intensity": 1, "raman_active": false, "kinetic_energy": "Se 59%, Sb 37%", "motion": "stretches Sb–Se"}, {"frequency_cm-1": 211, "symmetry": "Ag", "relative_intensity": null, "raman_active": true, "kinetic_energy": "Se 60%, Sb 38%", "motion": "stretches Sb–Se"}, {"frequency_cm-1": 213, "symmetry": "Ag", "relative_intensity": null, "raman_active": true, "kinetic_energy": "Se 58%, Sb 39%", "motion": "stretches Sb–Se"}, {"frequency_cm-1": 213, "symmetry": "Au", "relative_intensity": 4, "raman_active": false, "kinetic_energy": "Se 52%, Sb 33%, S 16%", "motion": "stretches Sb–Se"}, {"frequency_cm-1": 213, "symmetry": "Ag", "relative_intensity": null, "raman_active": true, "kinetic_energy": "Se 57%, Sb 40%", "motion": "stretches Sb–Se"}, {"frequency_cm-1": 213, "symmetry": "Au", "relative_intensity": 2, "raman_active": false, "kinetic_energy": "Se 51%, Sb 33%, S 16%", "motion": "stretches Sb–Se"}, {"frequency_cm-1": 215, "symmetry": "Ag", "relative_intensity": null, "raman_active": true, "kinetic_energy": "Se 49%, Sb 34%, S 18%", "motion": "stretches Sb–Se"}, {"frequency_cm-1": 217, "symmetry": "Ag", "relative_intensity": null, "raman_active": true, "kinetic_energy": "Se 54%, Sb 38%", "motion": "stretches Sb–Se"}, {"frequency_cm-1": 218, "symmetry": "Au", "relative_intensity": 0, "raman_active": false, "kinetic_energy": "Se 54%, Sb 36%", "motion": "stretches Sb–Se"}, {"frequency_cm-1": 218, "symmetry": "Au", "relative_intensity": 1, "raman_active": false, "kinetic_energy": "Se 52%, Sb 35%", "motion": "stretches Sb–Se"}, {"frequency_cm-1": 222, "symmetry": "Ag", "relative_intensity": null, "raman_active": true, "kinetic_energy": "Se 38%, S 35%, Sb 27%", "motion": "stretches Sb–Se"}, {"frequency_cm-1": 224, "symmetry": "Au", "relative_intensity": 3, "raman_active": false, "kinetic_energy": "Se 50%, Sb 36%", "motion": "stretches Sb–Se"}, {"frequency_cm-1": 227, "symmetry": "Au", "relative_intensity": 1, "raman_active": false, "kinetic_energy": "Se 56%, Sb 40%", "motion": "stretches Sb–Se"}, {"frequency_cm-1": 233, "symmetry": "Au", "relative_intensity": 3, "raman_active": false, "kinetic_energy": "S 57%, Sb 23%, Se 20%", "motion": "stretches Sb–S"}, {"frequency_cm-1": 234, "symmetry": "Ag", "relative_intensity": null, "raman_active": true, "kinetic_energy": "S 77%, Sb 17%", "motion": "stretches Sb–S"}, {"frequency_cm-1": 282, "symmetry": "Ag", "relative_intensity": null, "raman_active": true, "kinetic_energy": "S 85%", "motion": "stretches Sb–S"}, {"frequency_cm-1": 283, "symmetry": "Au", "relative_intensity": 6, "raman_active": false, "kinetic_energy": "S 82%", "motion": "stretches Sb–S"}, {"frequency_cm-1": 307, "symmetry": "Ag", "relative_intensity": null, "raman_active": true, "kinetic_energy": "S 82%, Sb 17%", "motion": "stretches Sb–S"}, {"frequency_cm-1": 308, "symmetry": "Au", "relative_intensity": 4, "raman_active": false, "kinetic_energy": "S 82%, Sb 17%", "motion": "stretches Sb–S"}, {"frequency_cm-1": 312, "symmetry": "Ag", "relative_intensity": null, "raman_active": true, "kinetic_energy": "S 82%, Sb 17%", "motion": "stretches Sb–S"}, {"frequency_cm-1": 313, "symmetry": "Au", "relative_intensity": 3, "raman_active": false, "kinetic_energy": "S 82%, Sb 17%", "motion": "stretches Sb–S"}]}, "structure": {"cell": {"a": 14.046, "b": 14.048, "c": 14.379, "alpha": 108.29, "beta": 108.12, "gamma": 111.15}, "sites": [["Sb", "2i", 0.0374, 0.3669, 0.0291], ["Sb", "2i", 0.1047, 0.6399, 0.361], ["Sb", "2i", 0.1174, 0.1548, 0.1432], ["Sb", "2i", 0.1166, 0.2883, 0.5305], ["Sb", "2i", 0.1318, 0.0984, 0.8561], ["Sb", "2i", 0.1358, 0.9582, 0.4696], ["Sb", "2i", 0.155, 0.6147, 0.6472], ["Sb", "2i", 0.2123, 0.8844, 0.9696], ["Sb", "2i", 0.2896, 0.6173, 0.032], ["Sb", "2i", 0.3429, 0.8817, 0.358], ["Sb", "2i", 0.3628, 0.3984, 0.1414], ["Sb", "2i", 0.3682, 0.5397, 0.5307], ["Sb", "2i", 0.3833, 0.2131, 0.4689], ["Sb", "2i", 0.3842, 0.3445, 0.8531], ["Sb", "2i", 0.4035, 0.8698, 0.6456], ["Sb", "2i", 0.4604, 0.133, 0.97], ["Se", "2i", 0.0305, 0.9, 0.054], ["Se", "2i", 0.053, 0.8621, 0.7908], ["Se", "2i", 0.0972, 0.1549, 0.6286], ["Se", "2i", 0.0987, 0.6536, 0.8735], ["Se", "2i", 0.1016, 0.4743, 0.447], ["Se", "2i", 0.1381, 0.4453, 0.7101], ["Se", "2i", 0.148, 0.7811, 0.5556], ["Se", "2i", 0.1538, 0.0962, 0.3726], ["Se", "2i", 0.1534, 0.6006, 0.1298], ["Se", "2i", 0.1952, 0.3899, 0.2097], ["Se", "2i", 0.2206, 0.3514, 0.9453], ["Se", "2i", 0.3025, 0.1098, 0.7896], ["Se", "2i", 0.3459, 0.8998, 0.871], ["Se", "2i", 0.3509, 0.4056, 0.6268], ["Se", "2i", 0.3623, 0.0532, 0.2909], ["Se", "2i", 0.3904, 0.6977, 0.7104], ["Se", "2i", 0.3989, 0.3458, 0.369], ["Se", "2i", 0.4028, 0.0328, 0.5559], ["Se", "2i", 0.4059, 0.8506, 0.1272], ["Se", "2i", 0.4451, 0.638, 0.2116], ["Se", "2i", 0.4721, 0.6016, 0.9486], ["S", "2i", 0.1203, 0.8086, 0.3025], ["S", "2i", 0.2683, 0.1525, 0.0448], ["S", "2i", 0.3462, 0.7323, 0.4548]], "relaxed_in": "r²SCAN+rVV10", "starting_structure": "an ordered model of a disordered alloy, made by putting other elements into a structure from the Materials Project or the Crystallography Open Database and relaxing it with the learned potential PET-OMat"}, "ground_state": {"method": "r²SCAN+rVV10", "program": "dft", "energy_above_hull_meV_per_atom": 2, "magnetic_order": "none"}, "notes_on_the_results": {"notes": ["The Born charges, as means over directions and each element's atoms, are 4.57 for Sb, −3.04 for Se and −3.13 for S. A line's dipole needn't follow from the mean Born charges, since their principal values run from 1.45 to 7.29 for Sb, from −4.70 to −1.07 for Se and from −4.14 to −1.11 for S.", "The polar mode at 37 cm⁻¹ is so soft that it would need more k-points than we allow.", "The lowest vibration at Γ, at 19 cm⁻¹, is too near zero to tell whether the crystal would distort."]}, "run_times": {"this_property": ["r²SCAN+rVV10 finite-difference Γ-point phonons with their ground state (80 atoms, 18 k-points): 7.5 h on 16 vCPUs (AMD EPYC).", "r²SCAN DFPT permittivity and Born charges with their ground state (80 atoms, 18 k-points, further k-points of its own for the field's response): 74 s on one H100 GPU.", "Together these used 119 vCPU-hours and 74 s of an H100."]}}